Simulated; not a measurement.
{"formula": "RbYHgTe3", "space_group": "Cmcm", "property": "band gap", "method": {"name": "HSE06, without phonons or spin–orbit coupling, but for the values that name the coupling", "program": "dft", "known_error": "In our tests on 150 semiconductors to which it gave 1 to 4 eV, HSE06 missed the measured gap by 0.3 eV on average, and was up to about 1 eV too narrow in ionic ones."}, "notes": ["The change that spin–orbit coupling makes to the gap is from HSE06 made self-consistent with it.", "In our tests on 16 gaps under 4 eV, HSE06 with the coupling was 0.2 eV narrower than measured on average, and it can be 1 eV narrower in an ionic crystal."], "values": {"band_gap_eV": 1.67, "gap_type": "direct", "valence_top_at": "Γ", "conduction_bottom_at": "Γ", "least_direct_gap_eV": 1.67, "band_gap_with_spin_orbit_eV": 1.42, "least_direct_gap_with_spin_orbit_eV": 1.42}, "structure": {"cell": {"a": 4.467, "b": 15.969, "c": 11.723}, "sites": [["Rb", "4c", 0, 0.2461, 0.25], ["Y", "4a", 0, 0, 0], ["Hg", "4c", 0, 0.5431, 0.25], ["Te", "4c", 0, 0.9286, 0.25], ["Te", "8f", 0, 0.3685, 0.5452]], "relaxed_in": "r²SCAN+rVV10", "starting_structure": "a calculated one from the Alexandria database"}, "ground_state": {"method": "r²SCAN+rVV10", "program": "dft", "energy_above_hull_meV_per_atom": 0, "band_gap_eV": 1.26, "band_gap_with_spin_orbit_eV": 1.05, "magnetic_order": "none"}, "run_times": {"this_property": ["HSE06 single point (12 atoms, 48 k-points): 31 s on 32 vCPUs (Intel Xeon).", "HSE06 single point (12 atoms, 12 k-points): 13 s on 16 vCPUs (Intel Xeon).", "HSE06+SOC single point (12 atoms, 12 k-points): 94 s on 16 vCPUs (Intel Xeon).", "Together these used 45 vCPU-minutes."]}}